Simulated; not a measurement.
{"material": "Al0.67Sc0.33N with Mg on 8.33% of the cation sites and Hf on 8.33% of the cation sites, stress-free", "series": ["Wurtzites with 4 Mg on cation sites and 4 Hf on cation sites, in a cell of 48 formula units, stress-free: the host changes", "Al0.67Sc0.33N with 4 Mg on cation sites and 4 X on cation sites, in a cell of 48 formula units, stress-free: the element X changes", "Al0.67Sc0.33N with n Mg on cation sites and n Hf on cation sites, in a cell of 48 formula units, stress-free: the number n changes", "Al0.67Sc0.33N with 4 X on cation sites and 4 Hf on cation sites, in a cell of 48 formula units, stress-free: the element X changes"], "method": "Plane-wave PAW DFT in our DFT code, with static nuclei, in a neutral periodic cell of 48 formula units, Al24Sc16Hf4Mg4N48. Structures were searched with the learned potential PET-MAD, which also proposed the steps, and relaxed on r²SCAN+rVV10's forces at the k-point (¼, ¼, ¼). Values in r²SCAN, PBEsol and LDA are each relaxed again in that functional, on its own lattice, and HSE06's are single points on the r²SCAN+rVV10 structures. Energies, gaps and charges are taken on four k-points that include Γ, after a search for lower electronic states, which also tries spin in the main method, and in the others if the gap is narrow. A gap is between the last filled and the first empty level there, a defect's included. The smooth cutoff is centred at 570 eV, or 510 eV in HSE06. The cell's size and c/a are free, and it keeps its hexagonal or cubic shape. The cations are in one fixed quasi-random arrangement. Coordinations are Hoppe's effective ones, with their weighted bond lengths. The layered structure is the wurtzite's own cell, relaxed with each column's mean buckling held at zero, so it needn't be a minimum. Rock salt and zinc blende have a quasi-random arrangement of their own. Two cells' levels are lined up by the mean electrostatic potential at their N atoms. There is no vibrational, surface or interface energy.", "known_errors": ["The checks against measurements give mean differences, for r²SCAN+rVV10 unless another method is named. Our marks were set beforehand. A value's is in brackets, and changes between compositions or stresses have to be within 50% of their size, with 80% going the right way.", "The lattice constant a, against AlScN and GaScN films: 0.8% off on 13 values (mark 1%); the changes are 31% off; 9 of 9 go the right way. This met our marks.", "The ratio c/a, against AlScN, AlBN, GaScN and ZnMgO films: 0.9% off on 20 values (mark 1.5%); the changes are 33% off; 12 of 12 go the right way. This met our marks.", "The HSE06 gap, against AlScN, AlBN, AlYN and ZnMgO films: 12% off on 13 values (mark 10%); the changes are 39% off; 7 of 8 go the right way. This missed our marks.", "The dopant's share past which rock salt is lower than wurtzite, against where it first appears in films: 33% off on 4 values (mark 25%). This missed our marks. It's 49% against 35 to 40% in AlScN, 37% against 58% in ZnMgO, and 19% against 30% in AlCrN.", "Other dopants weren't checked, nor the effects of vacancies or strain.", "VASP's r²SCAN+rVV10 differs by 1% on 7 energies (of 339 meV per formula unit on average).", "In undoped crystals, on 33 energies (of 350 meV per formula unit on average), the differences from the RPA are 3% for r²SCAN+rVV10, 5% for r²SCAN, 9% for PBEsol, 6% for LDA and 4% for HSE06.", "A doped cell's stress-free phases are searched twice, the second time harder. So a lower form may remain.", "Another quasi-random arrangement of the dopants changed 36 energies between phases by 5% on average, and 27 meV per formula unit at most."], "doubts": ["Some of these results are doubtful; see the notes after them."], "energy_over_the_wurtzite_phase_meV_per_formula_unit": {"layered hexagonal (held flat)": {"r²SCAN+rVV10": 21.5, "r²SCAN": 30.9, "HSE06": 20.8, "methods_agree_on_the_sign": "yes among these, but the wurtzite phase isn't kept in PBEsol and LDA"}, "rock salt": {"r²SCAN+rVV10": 1.4, "r²SCAN": 47.6, "HSE06": 17.6, "methods_agree_on_the_sign": "too close to tell among these, but the wurtzite phase isn't kept in PBEsol and LDA"}, "zinc blende": {"r²SCAN+rVV10": 138.5, "r²SCAN": 135.2, "HSE06": 141.7, "methods_agree_on_the_sign": "yes among these, but the wurtzite phase isn't kept in PBEsol and LDA"}}, "lowest_of_these": {"r²SCAN+rVV10": "wurtzite or rock salt (within 2 meV)", "r²SCAN": "wurtzite", "HSE06": "wurtzite"}, "changes": {"from": "AlN with Sc on 33.3% of the cation sites, stress-free", "the layered hexagonal (held flat) phase's energy over the wurtzite phase's, in meV per formula unit": {"r²SCAN+rVV10": -54.1, "r²SCAN": -55.4, "HSE06": -53.3, "methods_agree_on_the_sign": "yes among these, but the wurtzite phase isn't kept in PBEsol and LDA"}, "the rock salt phase's energy over the wurtzite phase's, in meV per formula unit": {"r²SCAN+rVV10": -100.5, "r²SCAN": -99.8, "HSE06": -91.4, "methods_agree_on_the_sign": "yes among these, but the wurtzite phase isn't kept in PBEsol and LDA"}, "the zinc blende phase's energy over the wurtzite phase's, in meV per formula unit": {"r²SCAN+rVV10": 34.9, "r²SCAN": 33.1, "HSE06": 34.8, "methods_agree_on_the_sign": "yes among these, but the wurtzite phase isn't kept in PBEsol and LDA"}, "the wurtzite phase's gap, in eV": {"r²SCAN+rVV10": -0.99, "r²SCAN": -1.01, "HSE06": -1.06, "methods_agree_on_the_sign": "yes among these, but the wurtzite phase isn't kept in PBEsol and LDA"}, "the wurtzite phase's last filled and first empty levels, in eV": {"HSE06": [0.56, -0.5]}}, "phases": {"wurtzite": {"search": "PET-MAD relaxed 51 starts, of which 51 kept this phase, and r²SCAN+rVV10 refined 2.", "r²SCAN+rVV10": {"a_A": 3.354, "c_A": 4.918, "c_over_a": 1.466, "mean_u": 0.4092, "least_and_most_buckling_of_a_column_A": [0.28, 0.59], "volume_per_cation_site_A3": 23.96, "by_element": {"Al": {"coordination": 3.9, "bond_A": 1.909, "bader_charge_e": 2.49}, "Sc": {"coordination": 4.0, "bond_A": 2.088, "bader_charge_e": 1.88}, "Hf": {"coordination": 4.1, "bond_A": 2.059, "bader_charge_e": 2.33}, "Mg": {"coordination": 3.9, "bond_A": 2.081, "bader_charge_e": 1.7}, "N": {"coordination": 3.8, "bond_A": 1.977, "bader_charge_e": -2.21}}}, "r²SCAN": {"a_A": 3.352, "c_A": 4.958}, "gap_eV": {"r²SCAN+rVV10": 2.71, "r²SCAN": 2.74, "HSE06": 3.52}}, "layered hexagonal (held flat)": {"r²SCAN+rVV10": {"a_A": 3.488, "c_A": 4.354, "c_over_a": 1.248, "mean_u": 0.5, "least_and_most_buckling_of_a_column_A": [0.0, 0.0], "volume_per_cation_site_A3": 22.93, "by_element": {"Al": {"coordination": 4.4, "bond_A": 1.98, "bader_charge_e": 2.5}, "Sc": {"coordination": 4.8, "bond_A": 2.122, "bader_charge_e": 1.88}, "Hf": {"coordination": 4.9, "bond_A": 2.098, "bader_charge_e": 2.35}, "Mg": {"coordination": 4.8, "bond_A": 2.131, "bader_charge_e": 1.7}, "N": {"coordination": 4.5, "bond_A": 2.043, "bader_charge_e": -2.22}}}, "r²SCAN": {"a_A": 3.493, "c_A": 4.361}, "PBEsol": {"a_A": 3.491, "c_A": 4.34}, "LDA": {"a_A": 3.463, "c_A": 4.301}, "gap_eV": {"r²SCAN+rVV10": 1.49, "r²SCAN": 1.52, "PBEsol": 1.11, "LDA": 1.05, "HSE06": 2.24}, "last_filled_and_first_empty_levels'_shifts_from_the_wurtzite_phase_eV": {"HSE06": [0.81, -0.48]}}, "rock salt": {"search": "PET-MAD relaxed 51 starts, of which 51 kept this phase, and r²SCAN+rVV10 refined 2.", "r²SCAN+rVV10": {"a_A": 4.284, "volume_per_cation_site_A3": 19.66, "by_element": {"Al": {"coordination": 5.8, "bond_A": 2.085, "bader_charge_e": 2.52}, "Sc": {"coordination": 5.8, "bond_A": 2.179, "bader_charge_e": 1.89}, "Mg": {"coordination": 5.9, "bond_A": 2.193, "bader_charge_e": 1.71}, "Hf": {"coordination": 5.9, "bond_A": 2.161, "bader_charge_e": 2.38}, "N": {"coordination": 5.7, "bond_A": 2.127, "bader_charge_e": -2.23}}}, "r²SCAN": {"a_A": 4.291}, "PBEsol": {"a_A": 4.281}, "LDA": {"a_A": 4.244}, "gap_eV": {"r²SCAN+rVV10": 1.26, "r²SCAN": 1.29, "PBEsol": 0.8, "LDA": 0.73, "HSE06": 1.99}, "last_filled_and_first_empty_levels'_shifts_from_the_wurtzite_phase_eV": {"HSE06": [0.68, -0.85]}}, "zinc blende": {"search": "PET-MAD relaxed 51 starts, of which 51 kept this phase, and r²SCAN+rVV10 refined 2.", "r²SCAN+rVV10": {"a_A": 4.607, "volume_per_cation_site_A3": 24.44, "by_element": {"Al": {"coordination": 4.0, "bond_A": 1.918, "bader_charge_e": 2.48}, "Sc": {"coordination": 3.9, "bond_A": 2.077, "bader_charge_e": 1.86}, "Mg": {"coordination": 4.0, "bond_A": 2.089, "bader_charge_e": 1.69}, "Hf": {"coordination": 4.0, "bond_A": 2.039, "bader_charge_e": 2.27}, "N": {"coordination": 3.8, "bond_A": 1.98, "bader_charge_e": -2.19}}}, "r²SCAN": {"a_A": 4.614}, "PBEsol": {"a_A": 4.606}, "LDA": {"a_A": 4.568}, "gap_eV": {"r²SCAN+rVV10": 2.5, "r²SCAN": 2.54, "PBEsol": 2.09, "LDA": 2.08, "HSE06": 3.2}, "last_filled_and_first_empty_levels'_shifts_from_the_wurtzite_phase_eV": {"HSE06": [-0.04, -0.37]}}}, "r²SCAN+rVV10_structure_of_the_wurtzite_phase": {"cell_A": [[10.062, 0.0, 0.0], [0.0, 11.619, 0.0], [0.0, 0.0, 9.836]], "fractional_positions": {"Al": "0.0003 0.0070 0.0051; 0.1650 0.2397 0.0144; 0.9895 0.1552 0.2499; 0.9911 0.0023 0.5040; 0.9948 0.1572 0.7587; 0.1585 0.9283 0.2570; 0.9946 0.5027 0.5032; 0.9999 0.6791 0.7477; 0.1602 0.9230 0.7531; 0.3425 0.1653 0.2587; 0.5076 0.4064 0.2634; 0.5156 0.2477 0.5040; 0.3445 0.4981 0.0173; 0.5009 0.7506 0.0042; 0.5095 0.9198 0.2569; 0.5034 0.7529 0.5011; 0.5013 0.9179 0.7531; 0.8355 0.2417 0.0045; 0.6677 0.1613 0.2572; 0.8271 0.2395 0.5027; 0.6726 0.1560 0.7539; 0.8342 0.9231 0.2601; 0.6688 0.4980 0.4968; 0.8392 0.9253 0.7516", "Sc": "0.1626 0.4140 0.2341; 0.9926 0.5013 0.9959; 0.1624 0.7587 0.9998; 0.1577 0.7584 0.4904; 0.3310 0.9989 0.0039; 0.5018 0.2520 0.9979; 0.3403 0.9943 0.4858; 0.3337 0.1603 0.7392; 0.5001 0.4125 0.7400; 0.3372 0.6774 0.2403; 0.3357 0.5017 0.4782; 0.3314 0.6734 0.7477; 0.6694 0.9991 0.9906; 0.8299 0.4064 0.2553; 0.8337 0.7607 0.9950; 0.6669 0.6692 0.2538", "Hf": "0.1567 0.2440 0.4818; 0.1674 0.4128 0.7571; 0.8336 0.4042 0.7384; 0.6698 0.6744 0.7384", "Mg": "0.9941 0.6735 0.2565; 0.6719 0.9993 0.5021; 0.6604 0.4981 0.0037; 0.8351 0.7571 0.4954", "N": "0.9983 0.0020 0.1961; 0.1647 0.2305 0.2156; 0.9812 0.1613 0.4427; 0.1485 0.4163 0.4550; 0.0012 0.0043 0.6977; 0.1464 0.2442 0.6934; 0.0027 0.1699 0.9520; 0.1789 0.4076 0.9726; 0.9922 0.5007 0.2003; 0.1654 0.7706 0.2137; 0.9983 0.6551 0.4672; 0.1514 0.9364 0.4475; 0.0018 0.5088 0.7110; 0.1574 0.7626 0.7129; 0.9996 0.6684 0.9406; 0.1535 0.9311 0.9452; 0.3374 0.0041 0.2238; 0.5018 0.2461 0.2120; 0.3473 0.1782 0.4585; 0.5145 0.4078 0.4619; 0.3329 0.9873 0.7057; 0.5173 0.2374 0.7002; 0.3211 0.1716 0.9506; 0.4875 0.4206 0.9468; 0.3487 0.4909 0.2180; 0.5045 0.7671 0.1939; 0.3424 0.6768 0.4587; 0.5084 0.9043 0.4454; 0.3259 0.4990 0.6925; 0.5010 0.7634 0.6947; 0.3407 0.6589 0.9715; 0.4945 0.9040 0.9439; 0.6666 0.0034 0.2073; 0.8324 0.2319 0.1958; 0.6689 0.1751 0.4470; 0.8358 0.4098 0.4786; 0.6670 0.9963 0.7206; 0.8352 0.2283 0.6957; 0.6789 0.1722 0.9440; 0.8304 0.3984 0.9459; 0.6579 0.4903 0.2165; 0.8287 0.7674 0.2053; 0.6568 0.6593 0.4720; 0.8447 0.9254 0.4482; 0.6720 0.4997 0.6951; 0.8422 0.7635 0.7170; 0.6556 0.6717 0.9479; 0.8505 0.9322 0.9426"}}, "notes_on_the_results": {"doubts": ["In PBEsol, the wurtzite phase flattened into the non-polar layered structure. It ended with a mean buckling of 0.1 Å, 16 columns flat, and its atoms 0.12 Å rms sideways from their sites.", "In LDA, the wurtzite phase flattened into the non-polar layered structure. It ended with a mean buckling of 0.08 Å, 16 columns flat, and its atoms 0.12 Å rms sideways from their sites."]}, "run_times": ["one phase's search with PET-MAD, and its r²SCAN+rVV10 relaxations in our DFT code, 6 runs (96 atoms): 105 to 290 s each on 8 vCPUs (AMD EPYC, Intel Xeon).", "one route's r²SCAN+rVV10 relaxations and elastic bands in our DFT code, with starts and steps from PET-MAD (96 atoms): 558 s on 8 vCPUs (AMD EPYC).", "r²SCAN+rVV10 single points in our DFT code, with a search for lower electronic states and Bader charges (96 atoms): 955 s on 8 vCPUs (Intel Xeon).", "the phases, bands and saddle relaxed again in r²SCAN, in our DFT code, with steps from PET-MAD (96 atoms): 1,888 s on 8 vCPUs (Intel Xeon).", "r²SCAN single points in our DFT code, with a search for lower electronic states (96 atoms): 690 s on 8 vCPUs (Intel Xeon).", "the phases, bands and saddle relaxed again in PBEsol, in our DFT code, with steps from PET-MAD (96 atoms): 218 s on 8 vCPUs (Intel Xeon).", "PBEsol single points in our DFT code, with a search for lower electronic states (96 atoms): 87 s on 8 vCPUs (Intel Xeon).", "the phases, bands and saddle relaxed again in LDA, in our DFT code, with steps from PET-MAD (96 atoms): 161 s on 8 vCPUs (Intel Xeon).", "LDA single points in our DFT code, with a search for lower electronic states (96 atoms): 49 s on 8 vCPUs (Intel Xeon).", "HSE06 single points in our DFT code, with a search for lower electronic states (96 atoms): 63 s on one H100."]}